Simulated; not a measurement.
{"formula": "CdCr2O4", "space_group": "Fd-3m", "property": "the optical frequencies, with the atoms that move in each", "method": {"name": "lattice dynamics at Γ, starting from the crystal as relaxed in revPBE+D3", "program": "our DFT code", "run_in": "revPBE+D3", "as_run": ["Our DFT code calculated the vibrations at Γ by perturbation theory in revPBE+D3, for the relaxed crystal, in its magnetic order and averaged over that order's domains."], "in_general": "The harmonic frequencies at the zone centre of the primitive cell are calculated in the ground state's own method and magnetic order, for a metal or an insulator. They leave out the longitudinal shift, anharmonicity and the rest of the zone, so they can't show that a crystal is stable. Against 15 or more crystals' measurements, r²SCAN's and HSE06's highest frequency was typically 2 or 3% off, more if soft. Our DFT code gives the force constants, or VASP the forces on displaced atoms, from which our own scripts take them. The scripts impose the crystal's symmetry and the acoustic sum rule, and find the modes."}, "notes": ["Our DFT code calculated the vibrations at Γ by perturbation theory in revPBE+D3, for the relaxed crystal, in its magnetic order and averaged over that order's domains."], "structure": {"origin_choice": 2, "cell": {"a": 8.631}, "sites": [["Cd", "8a", 0.125, 0.125, 0.125], ["Cr", "16d", 0.5, 0.5, 0.5], ["O", "32e", 0.2685, 0.2685, 0.2685]], "relaxed_in": "revPBE+D3", "starting_structure": "a measured one from the Crystallography Open Database"}, "values": {"lowest_optical_vibration_at_Γ_in_cm⁻¹": 128, "highest_vibration_at_Γ_without_the_longitudinal_shift_in_cm⁻¹": 662}, "notes_on_the_results": {"notes": ["Optical vibrations at Γ in cm⁻¹, each with the element that has the largest share of its kinetic energy: 128 (×3, 96% Cd), 136 (×3, 49% Cd), 188 (×3, 74% Cr), 273 (×2, 98% Cr), 335 (×3, 81% Cr), 385 (×3, 100% O), 399 (×3, 74% O), 418 (96% Cr), 420 (×2, 100% O), 433 (×2, 98% O), 439 (×3, 66% O), 470 (×3, 98% O), 569 (×3, 98% O), 578 (×3, 85% O), 636 (96% O), 662 (100% O). In a polar crystal these are the transverse frequencies.", "Each element's frequency in cm⁻¹, if one of its atoms moved in every primitive cell, all in step, with the other atoms held, as a root mean square over sites and directions: Cd 158, Cr 312 and O 468. The root mean square of all the frequencies at Γ, with the three acoustic ones as zero, is 396 cm⁻¹."]}, "run_times": {"this_calculation": ["Our DFT code, revPBE+D3 DFPT Γ-point phonons with their ground state (28 atoms, 75 k-points, spin-polarised): 21 min on 16 vCPUs (AMD EPYC)."]}}